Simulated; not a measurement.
{"formula": "LaCu5", "space_group": "P6/mmm", "property": "relaxed structure and formation energy", "method": {"name": "r²SCAN", "program": "dft", "known_error": "On alloys and other crystals with few anions or none in our tests, it missed measured formation enthalpies by 0.05 eV per atom and volumes by 1.5% on average."}, "notes": ["A learned potential took the relaxation's first steps, and DFT finished it. No distortion of lower symmetry was looked for, except any that an order of spins or orbitals brings, so the crystal may be unstable against one.", "The hull is built from a list of measured and predicted phases of these elements, in the same method. Most of those were relaxed by a learned potential and then loosely by DFT, which in a few left the potential's cell as it was.", "In our tests the cohesive energies of 22 transition metals missed by 0.4 eV per atom on average, and a compound carries its elements' errors in proportion.", "The states at the Fermi level are averaged over about 0.1 eV.", "A label such as Cu1 counts that element's sites, in the structure's order.", "The formation energy is relative to double hcp La and fcc Cu."], "caution": "Some of these results are doubtful; see the notes after them.", "values": {"formation_energy_eV_per_atom": -0.137, "energy_above_hull_meV_per_atom": 0, "cohesive_energy_eV_per_atom": 4.04, "band_gap_eV": 0.0, "states_at_fermi_level_per_eV_per_atom": 0.61, "unenhanced_sommerfeld_coefficient_mJ_per_K2_per_mol_of_atoms": 1.45, "density_g_per_cm3": 8.13, "volume_Å3_per_atom": 15.54, "magnetic_order": "none", "dimensions_of_bonding": 3, "is_polar": false, "nearest_neighbours_Å": {"Cu–Cu": 2.52, "La–Cu": 2.97}, "neighbours": {"La": "18 Cu (6 at 2.97 and 12 at 3.28 Å)", "Cu1": "9 Cu (6 at 2.52 and 3 at 2.97 Å) and 3 La at 2.97 Å", "Cu2": "8 Cu (4 at 2.52 and 4 at 2.57 Å) and 4 La at 3.28 Å [icosahedron]"}, "lowest_mixture_of_other_formulas": [{"formula": "LaCu4", "space_group": "I-4m2", "share_of_atoms": 0.741, "formation_energy_eV_per_atom": -0.141, "structure_is_from": "the Materials Project"}, {"formula": "LaCu13", "space_group": "Fm-3c", "share_of_atoms": 0.259, "formation_energy_eV_per_atom": -0.077, "structure_is_from": "the Materials Project"}], "energy_above_that_mixture_meV_per_atom": -13}, "measured": ["Measured: Sommerfeld coefficient 2.4 mJ/(K²·mol of atoms) (Haucke compound, polycrystal, low-temperature calorimetry).", "Measured: band gap 0 eV (Haucke compound, a metal, no gap).", "Measured: formation enthalpy -75.7 kJ/mol (298 K)."], "structure": {"cell": {"a": 5.146, "c": 4.067}, "sites": [["La", "1a", 0, 0, 0], ["Cu", "2c", "1/3", "2/3", 0], ["Cu", "3g", 0.5, 0, 0.5]], "relaxed_in": "r²SCAN", "before_relaxation": {"source": "a calculated one from the Materials Project", "space_group": "P6/mmm", "cell": {"a": 5.128, "c": 4.074}, "sites": [["La", "1a", 0, 0, 0], ["Cu", "2c", "1/3", "2/3", 0], ["Cu", "3g", 0.5, 0, 0.5]]}}, "notes_on_the_results": {"notes": ["Learned potentials relaxed some other structures of this formula and put them higher, and DFT didn't calculate them, so one may still be lower. The nearest is in space group F-43m, and is estimated to lie about 55 meV per atom higher.", "The relaxed crystal is itself among the listed phases, one from the Materials Project, and the Materials Project or the COD lists a sample in its space group.", "No lower state came from starting with parallel spins."]}, "run_times": {"relaxation_and_ground_state": ["r²SCAN single point, 5 runs (6 atoms): from 7 s (441 k-points, light settings) to 29 s (441 k-points, spin-polarised, light settings) on 4 vCPUs, summing to 76 s.", "r²SCAN relaxation (6 atoms, 576 k-points, 6 steps): 27 s on 4 vCPUs (AMD EPYC).", "r²SCAN single point with band energies (6 atoms, 640 k-points, bands at 209 k-points): 19 s on 4 vCPUs (Intel Xeon).", "Together these used 8.1 vCPU-minutes."]}}